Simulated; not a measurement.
{"formula": "PdCrO2", "space_group": "R-3m", "property": "relaxed structure and ground state", "method": {"name": "revPBE+D3", "program": "dft", "in_general": "The crystal is relaxed with density functional theory in a plane-wave PAW code, using revPBE+D3, with spin. That is revPBE, a GGA functional, with the D3(BJ) correction for dispersion forces. DFT starts from a learned potential's guess (PET-MAD or PET-OMat) where that lies near the starting structure, and from the starting structure too where the guess goes far. A few collinear magnetic orders are tried wherever a moment survives, and the relaxation keeps the starting symmetry unless such an order lowers it. All this is at 0 K, for perfectly ordered crystals, without zero-point energy, spin–orbit coupling or a Hubbard U.", "caveats": ["The ground state's runs didn't search the filling of the open d or f shell, so a state of lower energy, perhaps with a gap, may have been missed."]}, "caution": "Some of these results are doubtful; see the notes after them.", "values": {"volume_Å3_per_atom": 11.01, "density_g_per_cm3": 7.18, "formation_energy_eV_per_atom": -1.261, "band_gap_eV": 0.0, "magnetic_order": "antiferromagnetic", "net_spin_moment_μB_per_formula_unit": 0.0, "largest_atomic_spin_moment_μB": 2.19}, "structure": {"cell": {"a": 2.884, "c": 18.349}, "sites": [["Pd", "3a", 0, 0, 0], ["Cr", "3b", 0, 0, 0.5], ["O", "6c", 0, 0, 0.1098]], "relaxed_in": "revPBE+D3", "starting_structure": "a calculated one from the Materials Project", "before_relaxation": {"space_group": "R-3m", "cell": {"a": 2.944, "c": 18.058}, "sites": [["Pd", "3a", 0, 0, 0], ["Cr", "3b", 0, 0, 0.5], ["O", "6c", 0, 0, 0.1113]]}}, "notes_on_the_results": {"notes": ["Relaxed PdCrO₂: space group R-3m, 4 atoms in the primitive cell, 11.01 Å³ per atom, 7.18 g/cm³", "Neighbours: Pd has 2 O at 2.01 Å (180° apart) and 6 Pd at 2.88 Å. Cr has 6 O at 1.96 Å [CrO₆ octahedron, angles 86 to 94°]. O has 3 Cr at 1.96 Å and 1 Pd at 2.01 Å. The shortest Cr–Cr distance is 2.88 Å and Pd–Cr 3.48 Å.", "Formation energy: −1.261 eV per atom, from fcc Pd (space group Fm-3m), antiferromagnetic bcc Cr (space group Im-3m) and O₂ molecules.", "Magnetism: antiferromagnetic, with no net moment. Spins are opposed in 2/3 of the Cr–Cr pairs at 2.88 Å. The spins form (110) layers 1.4 Å apart, two up and two down. The moments within atomic spheres, whose radii are about 0.4 of each atom's shortest bond and so grow with it, are Cr ±2.19 μB.", "This is the lowest state found from 11 collinear starts. On the structure relaxed from parallel spins, rougher runs with fewer k-points give the states these energies in meV per Cr, by the share of Cr–Cr pairs that are opposed: this order (2/3 at 2.93 Å, 1/3 at 5.08 Å and 1/3 at 6.27 Å), −63; 2/3 at 2.93 Å, 1/3 at 5.08 Å and 2/3 at 6.27 Å, −62; 2/3 at 2.93 Å, 2/3 at 5.08 Å and 1/3 at 6.27 Å, −49; 2/3 at 2.93 Å, 2/3 at 5.08 Å and 2/3 at 6.27 Å, −42; parallel, 0. With each relaxed and with the full k-points, this state lies 91 meV per Cr below parallel spins. The list leaves out further states, from −34 up.", "By our own fit to the orders' energies, the Cr–Cr pairs at 2.93 Å favour opposed spins, yet this order has 1/3 of them parallel. So a non-collinear order, which this search leaves out, is likely to be lower on the undistorted crystal, although this order's distortion can make up for that.", "This order strains the crystal by up to 0.7% and shifts atoms by up to 0.05 Å, which is averaged out in the structure above.", "Band gap (revPBE+D3): none, so it is a metal. Its electrons could fill whole bands, but these overlap the next by at least 0.71 eV. The density of states at the Fermi level, averaged over about 0.1 eV, is 0.15 per eV per atom."]}, "run_times": {"this_calculation": ["revPBE+D3 single point, 14 runs: from 3 s (4 atoms, 256 k-points, spin-polarised) to 12 s (16 atoms, 128 k-points, spin-polarised, light settings) on 4 vCPUs (AMD EPYC), summing to 87 s.", "revPBE+D3 single point, 4 runs (spin-polarised): from 9 s (16 atoms, 400 k-points, light settings) to 38 s (16 atoms, 1,568 k-points) on 16 vCPUs (AMD EPYC), summing to 91 s.", "revPBE+D3 relaxation (4 atoms, 1,024 k-points, spin-polarised, 8 steps): 8 s on 4 vCPUs (AMD EPYC).", "revPBE+D3 relaxation, 5 runs (spin-polarised): from 10 s (16 atoms, 216 k-points, 6 steps) to 28 s (8 atoms, 3,136 k-points, 5 steps) on 16 vCPUs (AMD EPYC), summing to 78 s.", "revPBE+D3 single point with band energies (16 atoms, 1,568 k-points, bands at 344 k-points, spin-polarised): 59 s on 16 vCPUs (AMD EPYC).", "s-dftd3, D3 dispersion energies at several volumes (4 atoms): 1 s on 4 vCPUs (Intel Xeon).", "Together these used 67 vCPU-minutes."]}}